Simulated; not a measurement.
{"material": "amorphous Tb₀.₆Si₀.₄O₁.₇ on GaN", "family": "amorphous insulators on GaN and silicon carbide", "design": {"channel": "GaN", "host": "Tb", "guest": "Si", "share": 0.4, "nitrogen": 0}, "what": "one periodic stack of amorphous Tb₀.₆Si₀.₄O₁.₇ and GaN(0001), with two interfaces", "formula": "Ga120Tb24H18N120O77Si16", "method": "Quenched from the melt with the learned potential PET-MAD, and partly relaxed in r²SCAN (our DFT code) with the channel's inner planes held. The barriers use this stack's line-up, HSE06 edges for the channel, and dielectric-dependent PBE0 edges for the vibrating glass. The channel is two mirrored halves, whose backs are capped with hydrogen and face each other across a gap.", "check_against_measurements": {"summary": "Barriers for holes were compared with 18 photoemission values from three groups, mostly of simple oxides on GaN. A change of insulator within one group's values was 0.63 eV off, against 1.03 eV for predicting no change, but among the metal oxides alone it was hardly better than predicting no change. Barriers for electrons failed the same check (1.6 eV off, no better than no change), and oxynitrides, the interface's own dipole and the other properties are unchecked.", "properties": {"barrier for holes": {"bar": "missed, with an error in a change of 0.63 eV, where 0.5 was allowed and predicting no change gives 1.03", "least_change_taken_as_resolved": "0.65 eV"}}, "failed": {"barrier for electrons": "an error in a change of 1.63 eV, against a bar of 0.50 and 1.60 for predicting no change"}}, "known_limit": "Against 12 measured cases on GaN and SiC, ten of this method's conduction edges were within about 0.8 eV, as often high as low. MgO's was about 3 eV too low, and that of an oxide of Al and Ti 1.5 eV too high. So a change in the barrier for electrons between insulators was no better than predicting none. Where our DFT code holds a lanthanide's 4f shell in the core, it uses pslibrary's PAW files with an added f projector. That projector was set by agreement with VASP, so a repeat in VASP isn't wholly independent.", "caveats": ["The learned potential treated Tb as Y. DFT has Tb with its 4f shell in the core, so the edges leave out any 4f levels.", "By our own rule, a cell is partly crystallised if its cations' strongest Bragg peak is over half a perfect crystal's. Glassy ones have 0.15 to 0.4 of it, and some lie between.", "The hybrid's gaps of these glasses can miss those of real films by about 2 eV either way. Silica's is 9.9 eV against a measured 8.9 (Afanas'ev and Stesmans, 2000), and MgO's barriers on GaN are 2.3 eV for holes and 0.1 for electrons, against a measured 1.2 and 2.8 (Supardan and colleagues, 2019)."], "quench_ps": 13.8, "partly_crystallised": false, "strongest_bragg_peak_of_the_cations": 0.269, "barriers_ev": {"electrons": 2.715, "holes": 0.75}, "r2scan_gap_at_one_k_point_ev": 2.293, "largest_force_left_ev_angstrom": 0.077, "structure_from_learned_potential": {"lattice_angstrom": [[9.567, 5.524, 0.0], [-9.567, 5.524, 0.0], [0.0, 0.0, 45.744]], "sites_fractional": [["Ga", 0.9988, 0.5021, 0.6132], ["Ga", 0.17, 0.8433, 0.6126], ["Ga", 0.9962, 0.0019, 0.6162], ["Ga", 0.1658, 0.3391, 0.6119], ["Ga", 0.3344, 0.6693, 0.6108], ["Ga", 0.3289, 0.1758, 0.6125], ["Ga", 0.5014, 0.5008, 0.6117], ["Ga", 0.6691, 0.8322, 0.6116], ["Ga", 0.4977, 0.9967, 0.6113], ["Ga", 0.6587, 0.3279, 0.6164], ["Ga", 0.8309, 0.668, 0.6141], ["Ga", 0.828, 0.1642, 0.6163], ["N", 0.1659, 0.6702, 0.5997], ["N", 0.3366, 0.009, 0.5985], ["N", 0.1585, 0.1684, 0.5993], ["N", 0.3338, 0.5026, 0.5986], ["N", 0.5011, 0.8318, 0.5985], ["N", 0.5011, 0.335, 0.5987], ["N", 0.6684, 0.6671, 0.5975], ["N", 0.8328, 0.0029, 0.5999], ["N", 0.6648, 0.1653, 0.6], ["N", 0.8297, 0.4985, 0.6016], ["N", 0.9971, 0.8355, 0.6002], ["N", 0.9946, 0.3331, 0.6001], ["Ga", 0.166, 0.6671, 0.5565], ["Ga", 0.334, 0.0016, 0.5562], ["Ga", 0.165, 0.166, 0.5566], ["Ga", 0.3337, 0.5, 0.556], ["Ga", 0.5008, 0.8333, 0.5558], ["Ga", 0.5008, 0.3332, 0.5565], ["Ga", 0.6674, 0.6667, 0.5559], ["Ga", 0.8343, 0.0014, 0.5572], ["Ga", 0.6673, 0.1672, 0.5572], ["Ga", 0.832, 0.4995, 0.5576], ["Ga", 0.9989, 0.8339, 0.5572], ["Ga", 0.9984, 0.3325, 0.557], ["N", 0.0, 0.5, 0.5426], ["N", 0.1667, 0.8333, 0.5426], ["N", 0.0, 0.0, 0.5426], ["N", 0.1667, 0.3333, 0.5426], ["N", 0.3333, 0.6667, 0.5426], ["N", 0.3333, 0.1667, 0.5426], ["N", 0.5, 0.5, 0.5426], ["N", 0.6667, 0.8333, 0.5426], ["N", 0.5, 0.0, 0.5426], ["N", 0.6667, 0.3333, 0.5426], ["N", 0.8333, 0.6667, 0.5426], ["N", 0.8333, 0.1667, 0.5426], ["Ga", 0.0, 0.5, 0.4998], ["Ga", 0.1667, 0.8333, 0.4998], ["Ga", 0.0, 0.0, 0.4998], ["Ga", 0.1667, 0.3333, 0.4998], ["Ga", 0.3333, 0.6667, 0.4998], ["Ga", 0.3333, 0.1667, 0.4998], ["Ga", 0.5, 0.5, 0.4998], ["Ga", 0.6667, 0.8333, 0.4998], ["Ga", 0.5, 0.0, 0.4998], ["Ga", 0.6667, 0.3333, 0.4998], ["Ga", 0.8333, 0.6667, 0.4998], ["Ga", 0.8333, 0.1667, 0.4998], ["N", 0.1667, 0.6667, 0.4858], ["N", 0.3333, 1.0, 0.4858], ["N", 0.1667, 0.1667, 0.4858], ["N", 0.3333, 0.5, 0.4858], ["N", 0.5, 0.8333, 0.4858], ["N", 0.5, 0.3333, 0.4858], ["N", 0.6667, 0.6667, 0.4858], ["N", 0.8333, 1.0, 0.4858], ["N", 0.6667, 0.1667, 0.4858], ["N", 0.8333, 0.5, 0.4858], ["N", 0.0, 0.8333, 0.4858], ["N", 1.0, 0.3333, 0.4858], ["Ga", 0.1667, 0.6667, 0.443], ["Ga", 0.3333, 1.0, 0.443], ["Ga", 0.1667, 0.1667, 0.443], ["Ga", 0.3333, 0.5, 0.443], ["Ga", 0.5, 0.8333, 0.443], ["Ga", 0.5, 0.3333, 0.443], ["Ga", 0.6667, 0.6667, 0.443], ["Ga", 0.8333, 1.0, 0.443], ["Ga", 0.6667, 0.1667, 0.443], ["Ga", 0.8333, 0.5, 0.443], ["Ga", 0.0, 0.8333, 0.443], ["Ga", 1.0, 0.3333, 0.443], ["N", 0.0, 0.5, 0.429], ["N", 0.1667, 0.8333, 0.429], ["N", 0.0, 0.0, 0.429], ["N", 0.1667, 0.3333, 0.429], ["N", 0.3333, 0.6667, 0.429], ["N", 0.3333, 0.1667, 0.429], ["N", 0.5, 0.5, 0.429], ["N", 0.6667, 0.8333, 0.429], ["N", 0.5, 0.0, 0.429], ["N", 0.6667, 0.3333, 0.429], ["N", 0.8333, 0.6667, 0.429], ["N", 0.8333, 0.1667, 0.429], ["Ga", 0.0, 0.5, 0.3863], ["Ga", 0.1667, 0.8333, 0.3863], ["Ga", 0.0, 0.0, 0.3863], ["Ga", 0.1667, 0.3333, 0.3863], ["Ga", 0.3333, 0.6667, 0.3863], ["Ga", 0.3333, 0.1667, 0.3863], ["Ga", 0.5, 0.5, 0.3863], ["Ga", 0.6667, 0.8333, 0.3863], ["Ga", 0.5, 0.0, 0.3863], ["Ga", 0.6667, 0.3333, 0.3863], ["Ga", 0.8333, 0.6667, 0.3863], ["Ga", 0.8333, 0.1667, 0.3863], ["N", 0.1667, 0.6667, 0.3723], ["N", 0.3333, 1.0, 0.3723], ["N", 0.1667, 0.1667, 0.3723], ["N", 0.3333, 0.5, 0.3723], ["N", 0.5, 0.8333, 0.3723], ["N", 0.5, 0.3333, 0.3723], ["N", 0.6667, 0.6667, 0.3723], ["N", 0.8333, 1.0, 0.3723], ["N", 0.6667, 0.1667, 0.3723], ["N", 0.8333, 0.5, 0.3723], ["N", 0.0, 0.8333, 0.3723], ["N", 1.0, 0.3333, 0.3723], ["H", 0.3333, 1.0, 0.35], ["H", 0.1667, 0.1667, 0.35], ["H", 0.3333, 0.5, 0.35], ["H", 0.5, 0.8333, 0.35], ["H", 0.6667, 0.6667, 0.35], ["H", 0.6667, 0.1667, 0.35], ["H", 0.8333, 0.5, 0.35], ["H", 0.0, 0.8333, 0.35], ["H", 1.0, 0.3333, 0.35], ["Ga", 0.003, 0.5019, 0.0013], ["Ga", 0.1711, 0.8361, 0.9994], ["Ga", 0.0076, 0.0079, 0.9961], ["Ga", 0.1731, 0.3385, 0.0006], ["Ga", 0.342, 0.6655, 0.0024], ["Ga", 0.3375, 0.1667, 0.9975], ["Ga", 0.5, 0.4968, 0.0006], ["Ga", 0.665, 0.8313, 0.0057], ["Ga", 0.4966, 0.9959, 0.9989], ["Ga", 0.6681, 0.3334, 0.0011], ["Ga", 0.8387, 0.6702, 0.9971], ["Ga", 0.8353, 0.1693, 0.0027], ["N", 0.1726, 0.6687, 0.0131], ["N", 0.3351, 0.0012, 0.0141], ["N", 0.1717, 0.1697, 0.013], ["N", 0.3365, 0.4971, 0.0166], ["N", 0.5037, 0.8368, 0.0159], ["N", 0.5024, 0.3318, 0.0139], ["N", 0.6691, 0.6655, 0.0129], ["N", 0.8364, 0.9994, 0.0124], ["N", 0.6638, 0.1632, 0.014], ["N", 0.8342, 0.5039, 0.0141], ["N", 0.0035, 0.8383, 0.012], ["N", 0.0051, 0.3352, 0.0152], ["Ga", 0.1675, 0.6674, 0.0565], ["Ga", 0.3336, 0.0007, 0.0564], ["Ga", 0.168, 0.1671, 0.0558], ["Ga", 0.3334, 0.4988, 0.0579], ["Ga", 0.4997, 0.8344, 0.058], ["Ga", 0.4995, 0.3321, 0.0566], ["Ga", 0.6671, 0.6647, 0.0569], ["Ga", 0.8357, 0.0009, 0.0569], ["Ga", 0.6651, 0.1657, 0.0568], ["Ga", 0.8332, 0.5009, 0.0567], ["Ga", 0.0006, 0.8344, 0.0555], ["Ga", 0.0019, 0.3344, 0.0574], ["N", 0.0, 0.5, 0.0708], ["N", 0.1667, 0.8333, 0.0708], ["N", 0.0, 0.0, 0.0708], ["N", 0.1667, 0.3333, 0.0708], ["N", 0.3333, 0.6667, 0.0708], ["N", 0.3333, 0.1667, 0.0708], ["N", 0.5, 0.5, 0.0708], ["N", 0.6667, 0.8333, 0.0708], ["N", 0.5, 0.0, 0.0708], ["N", 0.6667, 0.3333, 0.0708], ["N", 0.8333, 0.6667, 0.0708], ["N", 0.8333, 0.1667, 0.0708], ["Ga", 0.0, 0.5, 0.1136], ["Ga", 0.1667, 0.8333, 0.1136], ["Ga", 0.0, 0.0, 0.1136], ["Ga", 0.1667, 0.3333, 0.1136], ["Ga", 0.3333, 0.6667, 0.1136], ["Ga", 0.3333, 0.1667, 0.1136], ["Ga", 0.5, 0.5, 0.1136], ["Ga", 0.6667, 0.8333, 0.1136], ["Ga", 0.5, 0.0, 0.1136], ["Ga", 0.6667, 0.3333, 0.1136], ["Ga", 0.8333, 0.6667, 0.1136], ["Ga", 0.8333, 0.1667, 0.1136], ["N", 0.1667, 0.6667, 0.1275], ["N", 0.3333, 1.0, 0.1275], ["N", 0.1667, 0.1667, 0.1275], ["N", 0.3333, 0.5, 0.1275], ["N", 0.5, 0.8333, 0.1275], ["N", 0.5, 0.3333, 0.1275], ["N", 0.6667, 0.6667, 0.1275], ["N", 0.8333, 1.0, 0.1275], ["N", 0.6667, 0.1667, 0.1275], ["N", 0.8333, 0.5, 0.1275], ["N", 0.0, 0.8333, 0.1275], ["N", 1.0, 0.3333, 0.1275], ["Ga", 0.1667, 0.6667, 0.1703], ["Ga", 0.3333, 1.0, 0.1703], ["Ga", 0.1667, 0.1667, 0.1703], ["Ga", 0.3333, 0.5, 0.1703], ["Ga", 0.5, 0.8333, 0.1703], ["Ga", 0.5, 0.3333, 0.1703], ["Ga", 0.6667, 0.6667, 0.1703], ["Ga", 0.8333, 1.0, 0.1703], ["Ga", 0.6667, 0.1667, 0.1703], ["Ga", 0.8333, 0.5, 0.1703], ["Ga", 0.0, 0.8333, 0.1703], ["Ga", 1.0, 0.3333, 0.1703], ["N", 0.0, 0.5, 0.1843], ["N", 0.1667, 0.8333, 0.1843], ["N", 0.0, 0.0, 0.1843], ["N", 0.1667, 0.3333, 0.1843], ["N", 0.3333, 0.6667, 0.1843], ["N", 0.3333, 0.1667, 0.1843], ["N", 0.5, 0.5, 0.1843], ["N", 0.6667, 0.8333, 0.1843], ["N", 0.5, 0.0, 0.1843], ["N", 0.6667, 0.3333, 0.1843], ["N", 0.8333, 0.6667, 0.1843], ["N", 0.8333, 0.1667, 0.1843], ["Ga", 0.0, 0.5, 0.2271], ["Ga", 0.1667, 0.8333, 0.2271], ["Ga", 0.0, 0.0, 0.2271], ["Ga", 0.1667, 0.3333, 0.2271], ["Ga", 0.3333, 0.6667, 0.2271], ["Ga", 0.3333, 0.1667, 0.2271], ["Ga", 0.5, 0.5, 0.2271], ["Ga", 0.6667, 0.8333, 0.2271], ["Ga", 0.5, 0.0, 0.2271], ["Ga", 0.6667, 0.3333, 0.2271], ["Ga", 0.8333, 0.6667, 0.2271], ["Ga", 0.8333, 0.1667, 0.2271], ["N", 0.1667, 0.6667, 0.2411], ["N", 0.3333, 1.0, 0.2411], ["N", 0.1667, 0.1667, 0.2411], ["N", 0.3333, 0.5, 0.2411], ["N", 0.5, 0.8333, 0.2411], ["N", 0.5, 0.3333, 0.2411], ["N", 0.6667, 0.6667, 0.2411], ["N", 0.8333, 1.0, 0.2411], ["N", 0.6667, 0.1667, 0.2411], ["N", 0.8333, 0.5, 0.2411], ["N", 0.0, 0.8333, 0.2411], ["N", 1.0, 0.3333, 0.2411], ["H", 0.3333, 1.0, 0.2634], ["H", 0.1667, 0.1667, 0.2634], ["H", 0.3333, 0.5, 0.2634], ["H", 0.5, 0.8333, 0.2634], ["H", 0.6667, 0.6667, 0.2634], ["H", 0.6667, 0.1667, 0.2634], ["H", 0.8333, 0.5, 0.2634], ["H", 0.0, 0.8333, 0.2634], ["H", 1.0, 0.3333, 0.2634], ["O", 0.5519, 0.013, 0.8563], ["Tb", 0.1769, 0.017, 0.9286], ["Tb", 0.0137, 0.2192, 0.9308], ["O", 0.0207, 0.5023, 0.6554], ["Tb", 0.5112, 0.3161, 0.9261], ["O", 0.6856, 0.3272, 0.9595], ["O", 0.4711, 0.4574, 0.9602], ["Si", 0.3026, 0.576, 0.7766], ["O", 0.9876, 0.0078, 0.6571], ["O", 0.3158, 0.6684, 0.6551], ["O", 0.301, 0.6516, 0.8079], ["O", 0.5236, 0.3948, 0.8462], ["Si", 0.4751, 0.1286, 0.7923], ["O", 0.1917, 0.8513, 0.959], ["Tb", 0.9598, 0.4886, 0.8827], ["O", 0.8789, 0.8724, 0.7113], ["O", 0.9825, 0.9153, 0.7636], ["Tb", 0.65, 0.5869, 0.8676], ["O", 0.4065, 0.1271, 0.8239], ["O", 0.626, 0.6598, 0.6989], ["O", 0.3632, 0.6885, 0.7498], ["O", 0.8602, 0.8147, 0.905], ["Tb", 0.3581, 0.1941, 0.7387], ["Tb", 0.6992, 0.1189, 0.8916], ["O", 0.5742, 0.2283, 0.8893], ["O", 0.7916, 0.4531, 0.8001], ["Tb", 0.4461, 0.533, 0.7257], ["Si", 0.9028, 0.7955, 0.7391], ["O", 0.8185, 0.1563, 0.6568], ["O", 0.9618, 0.1696, 0.7103], ["O", 0.2819, 0.7097, 0.9275], ["Si", 0.7679, 0.8909, 0.8964], ["O", 0.1441, 0.4568, 0.7668], ["O", 0.0434, 0.1617, 0.8874], ["O", 0.8413, 0.7019, 0.9581], ["O", 0.5334, 0.4031, 0.7297], ["Tb", 0.6462, 0.2874, 0.8422], ["O", 0.2955, 0.2502, 0.9064], ["O", 0.3467, 0.7119, 0.872], ["O", 0.6778, 0.8109, 0.6515], ["O", 0.1801, 0.3883, 0.6524], ["Si", 0.8368, 0.343, 0.9507], ["O", 0.1893, 0.0371, 0.8752], ["O", 0.8693, 0.4326, 0.7257], ["O", 0.9961, 0.7324, 0.7248], ["O", 0.3368, 0.9588, 0.9132], ["O", 0.68, 0.0268, 0.7504], ["Si", 0.1781, 0.696, 0.8109], ["Si", 0.8927, 0.576, 0.8219], ["O", 0.317, 0.2075, 0.6512], ["Si", 0.4053, 0.8212, 0.6754], ["O", 0.7883, 0.0097, 0.92], ["O", 0.6738, 0.9304, 0.8039], ["Si", 0.8371, 0.6697, 0.9234], ["Tb", 0.7856, 0.9791, 0.6885], ["O", 0.9687, 0.4841, 0.9622], ["O", 0.9587, 0.6467, 0.9106], ["O", 0.4664, 0.9388, 0.9605], ["Tb", 0.0642, 0.2308, 0.7538], ["Tb", 0.1301, 0.9534, 0.7997], ["O", 0.2321, 0.8423, 0.8276], ["Si", 0.1699, 0.5175, 0.6671], ["Si", 0.6593, 0.6616, 0.6652], ["O", 0.2969, 0.8276, 0.6984], ["Tb", 0.5472, 0.8165, 0.8459], ["O", 0.3528, 0.1574, 0.9578], ["Si", 0.7228, 0.0693, 0.7841], ["Si", 0.3641, 0.5112, 0.9496], ["O", 0.7852, 0.9781, 0.8654], ["Tb", 0.8166, 0.3241, 0.6826], ["Tb", 0.0344, 0.8517, 0.6819], ["O", 0.1369, 0.477, 0.8964], ["O", 0.9765, 0.9915, 0.8197], ["Tb", 0.7933, 0.8144, 0.7987], ["O", 0.813, 0.674, 0.6556], ["O", 0.4158, 0.6543, 0.9677], ["O", 0.2084, 0.0547, 0.7018], ["O", 0.4656, 0.9473, 0.6511], ["O", 0.0375, 0.0603, 0.9569], ["O", 0.1886, 0.8832, 0.6509], ["Tb", 0.953, 0.1508, 0.8395], ["O", 0.4945, 0.1211, 0.7151], ["O", 0.1289, 0.7097, 0.7786], ["Tb", 0.4623, 0.9264, 0.736], ["O", 0.6267, 0.1384, 0.7973], ["O", 0.765, 0.6749, 0.7565], ["O", 0.8894, 0.174, 0.7894], ["O", 0.5155, 0.2829, 0.7799], ["O", 0.8109, 0.5257, 0.8536], ["O", 0.6461, 0.2945, 0.656], ["Tb", 0.1501, 0.2049, 0.6823], ["Tb", 0.0933, 0.6001, 0.7358], ["O", 0.0416, 0.5757, 0.8299], ["O", 0.1785, 0.5196, 0.7014], ["O", 0.2119, 0.2628, 0.8453], ["O", 0.366, 0.0107, 0.7704], ["O", 0.6849, 0.5367, 0.9138], ["O", 0.9309, 0.7315, 0.8139], ["O", 0.8547, 0.3183, 0.9166], ["O", 0.2024, 0.3859, 0.9597], ["O", 0.6324, 0.6879, 0.8295], ["O", 0.4014, 0.5067, 0.7788], ["Si", 0.198, 0.1891, 0.877], ["O", 0.2565, 0.3178, 0.7229], ["Tb", 0.3884, 0.0825, 0.6737], ["Tb", 0.7161, 0.4513, 0.754], ["Tb", 0.3766, 0.339, 0.8109], ["O", 0.8486, 0.2091, 0.9635], ["O", 0.218, 0.1782, 0.7789], ["O", 0.3782, 0.5436, 0.9149], ["Tb", 0.3456, 0.9726, 0.8651], ["Si", 0.3269, 0.8613, 0.9407], ["O", 0.6149, 0.7584, 0.8888], ["Si", 0.2889, 0.6144, 0.9007], ["O", 0.539, 0.8575, 0.6958], ["O", 0.8359, 0.2709, 0.8581], ["O", 0.5273, 0.5281, 0.6506]]}, "structure_after_r2scan": {"lattice_angstrom": [[9.567, 5.524, 0.0], [-9.567, 5.524, 0.0], [0.0, 0.0, 45.744]], "sites_fractional": [["Ga", 0.9978, 0.4992, 0.6133], ["Ga", 0.1693, 0.8409, 0.6125], ["Ga", 0.9941, 0.9982, 0.6159], ["Ga", 0.1647, 0.3361, 0.6113], ["Ga", 0.3334, 0.6671, 0.6105], ["Ga", 0.3276, 0.1736, 0.6125], ["Ga", 0.4998, 0.4978, 0.612], ["Ga", 0.6676, 0.8293, 0.6116], ["Ga", 0.4967, 0.9943, 0.6117], ["Ga", 0.6584, 0.3245, 0.6168], ["Ga", 0.829, 0.6649, 0.6141], ["Ga", 0.8261, 0.1596, 0.6155], ["N", 0.165, 0.6674, 0.5996], ["N", 0.3364, 0.0074, 0.5985], ["N", 0.1572, 0.1658, 0.599], ["N", 0.3331, 0.5007, 0.5984], ["N", 0.4999, 0.8298, 0.5985], ["N", 0.5008, 0.3329, 0.5989], ["N", 0.6668, 0.6642, 0.5975], ["N", 0.8312, 0.9988, 0.5994], ["N", 0.6632, 0.1623, 0.5998], ["N", 0.8291, 0.496, 0.6017], ["N", 0.9959, 0.8324, 0.6001], ["N", 0.9936, 0.3308, 0.5999], ["Ga", 0.1657, 0.6668, 0.5565], ["Ga", 0.3342, 0.0018, 0.5564], ["Ga", 0.1648, 0.1656, 0.5566], ["Ga", 0.3339, 0.4999, 0.5559], ["Ga", 0.5008, 0.8334, 0.5559], ["Ga", 0.501, 0.3331, 0.5568], ["Ga", 0.6672, 0.6664, 0.556], ["Ga", 0.8341, 0.0008, 0.5571], ["Ga", 0.6668, 0.1668, 0.5573], ["Ga", 0.8318, 0.4991, 0.5577], ["Ga", 0.9987, 0.8335, 0.5573], ["Ga", 0.9982, 0.3322, 0.557], ["N", 0.0, 0.5, 0.5426], ["N", 0.1667, 0.8333, 0.5426], ["N", 0.0, 0.0, 0.5426], ["N", 0.1667, 0.3333, 0.5426], ["N", 0.3333, 0.6667, 0.5426], ["N", 0.3333, 0.1667, 0.5426], ["N", 0.5, 0.5, 0.5426], ["N", 0.6667, 0.8333, 0.5426], ["N", 0.5, 0.0, 0.5426], ["N", 0.6667, 0.3333, 0.5426], ["N", 0.8333, 0.6667, 0.5426], ["N", 0.8333, 0.1667, 0.5426], ["Ga", 0.0, 0.5, 0.4998], ["Ga", 0.1667, 0.8333, 0.4998], ["Ga", 0.0, 0.0, 0.4998], ["Ga", 0.1667, 0.3333, 0.4998], ["Ga", 0.3333, 0.6667, 0.4998], ["Ga", 0.3333, 0.1667, 0.4998], ["Ga", 0.5, 0.5, 0.4998], ["Ga", 0.6667, 0.8333, 0.4998], ["Ga", 0.5, 0.0, 0.4998], ["Ga", 0.6667, 0.3333, 0.4998], ["Ga", 0.8333, 0.6667, 0.4998], ["Ga", 0.8333, 0.1667, 0.4998], ["N", 0.1667, 0.6667, 0.4858], ["N", 0.3333, 1.0, 0.4858], ["N", 0.1667, 0.1667, 0.4858], ["N", 0.3333, 0.5, 0.4858], ["N", 0.5, 0.8333, 0.4858], ["N", 0.5, 0.3333, 0.4858], ["N", 0.6667, 0.6667, 0.4858], ["N", 0.8333, 1.0, 0.4858], ["N", 0.6667, 0.1667, 0.4858], ["N", 0.8333, 0.5, 0.4858], ["N", 0.0, 0.8333, 0.4858], ["N", 1.0, 0.3333, 0.4858], ["Ga", 0.1667, 0.6667, 0.443], ["Ga", 0.3333, 1.0, 0.443], ["Ga", 0.1667, 0.1667, 0.443], ["Ga", 0.3333, 0.5, 0.443], ["Ga", 0.5, 0.8333, 0.443], ["Ga", 0.5, 0.3333, 0.443], ["Ga", 0.6667, 0.6667, 0.443], ["Ga", 0.8333, 1.0, 0.443], ["Ga", 0.6667, 0.1667, 0.443], ["Ga", 0.8333, 0.5, 0.443], ["Ga", 0.0, 0.8333, 0.443], ["Ga", 1.0, 0.3333, 0.443], ["N", 0.0, 0.5, 0.429], ["N", 0.1667, 0.8333, 0.429], ["N", 0.0, 0.0, 0.429], ["N", 0.1667, 0.3333, 0.429], ["N", 0.3333, 0.6667, 0.429], ["N", 0.3333, 0.1667, 0.429], ["N", 0.5, 0.5, 0.429], ["N", 0.6667, 0.8333, 0.429], ["N", 0.5, 0.0, 0.429], ["N", 0.6667, 0.3333, 0.429], ["N", 0.8333, 0.6667, 0.429], ["N", 0.8333, 0.1667, 0.429], ["Ga", 0.0, 0.5, 0.3863], ["Ga", 0.1667, 0.8333, 0.3863], ["Ga", 0.0, 0.0, 0.3863], ["Ga", 0.1667, 0.3333, 0.3863], ["Ga", 0.3333, 0.6667, 0.3863], ["Ga", 0.3333, 0.1667, 0.3863], ["Ga", 0.5, 0.5, 0.3863], ["Ga", 0.6667, 0.8333, 0.3863], ["Ga", 0.5, 0.0, 0.3863], ["Ga", 0.6667, 0.3333, 0.3863], ["Ga", 0.8333, 0.6667, 0.3863], ["Ga", 0.8333, 0.1667, 0.3863], ["N", 0.1667, 0.6667, 0.3723], ["N", 0.3333, 1.0, 0.3723], ["N", 0.1667, 0.1667, 0.3723], ["N", 0.3333, 0.5, 0.3723], ["N", 0.5, 0.8333, 0.3723], ["N", 0.5, 0.3333, 0.3723], ["N", 0.6667, 0.6667, 0.3723], ["N", 0.8333, 1.0, 0.3723], ["N", 0.6667, 0.1667, 0.3723], ["N", 0.8333, 0.5, 0.3723], ["N", 0.0, 0.8333, 0.3723], ["N", 1.0, 0.3333, 0.3723], ["H", 0.3333, 1.0, 0.35], ["H", 0.1667, 0.1667, 0.35], ["H", 0.3333, 0.5, 0.35], ["H", 0.5, 0.8333, 0.35], ["H", 0.6667, 0.6667, 0.35], ["H", 0.6667, 0.1667, 0.35], ["H", 0.8333, 0.5, 0.35], ["H", 0.0, 0.8333, 0.35], ["H", 1.0, 0.3333, 0.35], ["Ga", 0.003, 0.5023, 0.0013], ["Ga", 0.1706, 0.8367, 0.9995], ["Ga", 0.0073, 0.0072, 0.9967], ["Ga", 0.1728, 0.3392, 0.0003], ["Ga", 0.3417, 0.6663, 0.0023], ["Ga", 0.3366, 0.1668, 0.9974], ["Ga", 0.499, 0.497, 1.0], ["Ga", 0.6646, 0.8313, 0.0052], ["Ga", 0.4962, 0.9961, 0.9994], ["Ga", 0.6688, 0.334, 0.0008], ["Ga", 0.8387, 0.6705, 0.9973], ["Ga", 0.8346, 0.169, 0.0031], ["N", 0.1724, 0.6693, 0.0132], ["N", 0.3349, 0.0018, 0.0143], ["N", 0.1717, 0.1709, 0.0131], ["N", 0.3365, 0.4976, 0.0165], ["N", 0.5036, 0.8368, 0.016], ["N", 0.5029, 0.3329, 0.0136], ["N", 0.6684, 0.6654, 0.0128], ["N", 0.8359, 0.9993, 0.0128], ["N", 0.6634, 0.1638, 0.0142], ["N", 0.8343, 0.5041, 0.0142], ["N", 0.0033, 0.8382, 0.0124], ["N", 0.0052, 0.3356, 0.0152], ["Ga", 0.1674, 0.6675, 0.0564], ["Ga", 0.3335, 0.0009, 0.0564], ["Ga", 0.1681, 0.1676, 0.0558], ["Ga", 0.3333, 0.4987, 0.0577], ["Ga", 0.4997, 0.8344, 0.058], ["Ga", 0.4995, 0.3323, 0.0562], ["Ga", 0.6669, 0.6647, 0.0566], ["Ga", 0.8355, 0.0006, 0.0568], ["Ga", 0.6648, 0.1659, 0.0568], ["Ga", 0.8331, 0.5009, 0.0566], ["Ga", 0.0006, 0.8344, 0.0556], ["Ga", 0.0022, 0.3346, 0.0573], ["N", 0.0, 0.5, 0.0708], ["N", 0.1667, 0.8333, 0.0708], ["N", 0.0, 0.0, 0.0708], ["N", 0.1667, 0.3333, 0.0708], ["N", 0.3333, 0.6667, 0.0708], ["N", 0.3333, 0.1667, 0.0708], ["N", 0.5, 0.5, 0.0708], ["N", 0.6667, 0.8333, 0.0708], ["N", 0.5, 0.0, 0.0708], ["N", 0.6667, 0.3333, 0.0708], ["N", 0.8333, 0.6667, 0.0708], ["N", 0.8333, 0.1667, 0.0708], ["Ga", 0.0, 0.5, 0.1136], ["Ga", 0.1667, 0.8333, 0.1136], ["Ga", 0.0, 0.0, 0.1136], ["Ga", 0.1667, 0.3333, 0.1136], ["Ga", 0.3333, 0.6667, 0.1136], ["Ga", 0.3333, 0.1667, 0.1136], ["Ga", 0.5, 0.5, 0.1136], ["Ga", 0.6667, 0.8333, 0.1136], ["Ga", 0.5, 0.0, 0.1136], ["Ga", 0.6667, 0.3333, 0.1136], ["Ga", 0.8333, 0.6667, 0.1136], ["Ga", 0.8333, 0.1667, 0.1136], ["N", 0.1667, 0.6667, 0.1275], ["N", 0.3333, 1.0, 0.1275], ["N", 0.1667, 0.1667, 0.1275], ["N", 0.3333, 0.5, 0.1275], ["N", 0.5, 0.8333, 0.1275], ["N", 0.5, 0.3333, 0.1275], ["N", 0.6667, 0.6667, 0.1275], ["N", 0.8333, 1.0, 0.1275], ["N", 0.6667, 0.1667, 0.1275], ["N", 0.8333, 0.5, 0.1275], ["N", 0.0, 0.8333, 0.1275], ["N", 1.0, 0.3333, 0.1275], ["Ga", 0.1667, 0.6667, 0.1703], ["Ga", 0.3333, 1.0, 0.1703], ["Ga", 0.1667, 0.1667, 0.1703], ["Ga", 0.3333, 0.5, 0.1703], ["Ga", 0.5, 0.8333, 0.1703], ["Ga", 0.5, 0.3333, 0.1703], ["Ga", 0.6667, 0.6667, 0.1703], ["Ga", 0.8333, 1.0, 0.1703], ["Ga", 0.6667, 0.1667, 0.1703], ["Ga", 0.8333, 0.5, 0.1703], ["Ga", 0.0, 0.8333, 0.1703], ["Ga", 1.0, 0.3333, 0.1703], ["N", 0.0, 0.5, 0.1843], ["N", 0.1667, 0.8333, 0.1843], ["N", 0.0, 0.0, 0.1843], ["N", 0.1667, 0.3333, 0.1843], ["N", 0.3333, 0.6667, 0.1843], ["N", 0.3333, 0.1667, 0.1843], ["N", 0.5, 0.5, 0.1843], ["N", 0.6667, 0.8333, 0.1843], ["N", 0.5, 0.0, 0.1843], ["N", 0.6667, 0.3333, 0.1843], ["N", 0.8333, 0.6667, 0.1843], ["N", 0.8333, 0.1667, 0.1843], ["Ga", 0.0, 0.5, 0.2271], ["Ga", 0.1667, 0.8333, 0.2271], ["Ga", 0.0, 0.0, 0.2271], ["Ga", 0.1667, 0.3333, 0.2271], ["Ga", 0.3333, 0.6667, 0.2271], ["Ga", 0.3333, 0.1667, 0.2271], ["Ga", 0.5, 0.5, 0.2271], ["Ga", 0.6667, 0.8333, 0.2271], ["Ga", 0.5, 0.0, 0.2271], ["Ga", 0.6667, 0.3333, 0.2271], ["Ga", 0.8333, 0.6667, 0.2271], ["Ga", 0.8333, 0.1667, 0.2271], ["N", 0.1667, 0.6667, 0.2411], ["N", 0.3333, 1.0, 0.2411], ["N", 0.1667, 0.1667, 0.2411], ["N", 0.3333, 0.5, 0.2411], ["N", 0.5, 0.8333, 0.2411], ["N", 0.5, 0.3333, 0.2411], ["N", 0.6667, 0.6667, 0.2411], ["N", 0.8333, 1.0, 0.2411], ["N", 0.6667, 0.1667, 0.2411], ["N", 0.8333, 0.5, 0.2411], ["N", 0.0, 0.8333, 0.2411], ["N", 1.0, 0.3333, 0.2411], ["H", 0.3333, 1.0, 0.2634], ["H", 0.1667, 0.1667, 0.2634], ["H", 0.3333, 0.5, 0.2634], ["H", 0.5, 0.8333, 0.2634], ["H", 0.6667, 0.6667, 0.2634], ["H", 0.6667, 0.1667, 0.2634], ["H", 0.8333, 0.5, 0.2634], ["H", 0.0, 0.8333, 0.2634], ["H", 1.0, 0.3333, 0.2634], ["O", 0.5501, 0.0223, 0.8558], ["Tb", 0.1734, 0.0145, 0.9279], ["Tb", 0.0082, 0.2099, 0.9311], ["O", 0.0204, 0.4967, 0.6557], ["Tb", 0.5102, 0.3161, 0.9263], ["O", 0.6873, 0.327, 0.9594], ["O", 0.468, 0.4601, 0.9597], ["Si", 0.2919, 0.5652, 0.7761], ["O", 0.9825, 0.9988, 0.6564], ["O", 0.3128, 0.6641, 0.6544], ["O", 0.2838, 0.6333, 0.8078], ["O", 0.5083, 0.3791, 0.8468], ["Si", 0.4608, 0.1161, 0.7917], ["O", 0.1904, 0.8539, 0.9593], ["Tb", 0.9491, 0.481, 0.8818], ["O", 0.8801, 0.8741, 0.7117], ["O", 0.9766, 0.905, 0.7638], ["Tb", 0.6382, 0.5728, 0.8676], ["O", 0.3913, 0.1112, 0.8234], ["O", 0.6249, 0.6574, 0.699], ["O", 0.3518, 0.6804, 0.7498], ["O", 0.8646, 0.8193, 0.9063], ["Tb", 0.3446, 0.1843, 0.7388], ["Tb", 0.6954, 0.1172, 0.8927], ["O", 0.5913, 0.2443, 0.891], ["O", 0.7748, 0.44, 0.7995], ["Tb", 0.432, 0.5254, 0.7241], ["Si", 0.8978, 0.7886, 0.7387], ["O", 0.8146, 0.1427, 0.6554], ["O", 0.9461, 0.1737, 0.7084], ["O", 0.274, 0.7094, 0.9283], ["Si", 0.7666, 0.888, 0.8973], ["O", 0.1347, 0.4459, 0.7657], ["O", 0.0399, 0.1497, 0.888], ["O", 0.8448, 0.7026, 0.9584], ["O", 0.5192, 0.3946, 0.7294], ["Tb", 0.6331, 0.2714, 0.8422], ["O", 0.2946, 0.2468, 0.9053], ["O", 0.3551, 0.7384, 0.8739], ["O", 0.6716, 0.8044, 0.6514], ["O", 0.1786, 0.3832, 0.6516], ["Si", 0.8387, 0.3418, 0.9509], ["O", 0.187, 0.0285, 0.8749], ["O", 0.866, 0.4247, 0.7254], ["O", 0.9887, 0.7246, 0.7238], ["O", 0.3407, 0.963, 0.9137], ["O", 0.6751, 0.011, 0.7497], ["Si", 0.1619, 0.6789, 0.8099], ["Si", 0.878, 0.5628, 0.8211], ["O", 0.313, 0.2049, 0.651], ["Si", 0.3979, 0.8148, 0.6753], ["O", 0.7857, 0.0065, 0.9209], ["O", 0.6662, 0.9227, 0.804], ["Si", 0.8374, 0.671, 0.9236], ["Tb", 0.7729, 0.9672, 0.6891], ["O", 0.9699, 0.4831, 0.9623], ["O", 0.9563, 0.645, 0.9101], ["O", 0.4646, 0.938, 0.9612], ["Tb", 0.05, 0.221, 0.7533], ["Tb", 0.1211, 0.9463, 0.8006], ["O", 0.217, 0.8247, 0.8266], ["Si", 0.1708, 0.5124, 0.6667], ["Si", 0.6554, 0.6563, 0.6653], ["O", 0.2875, 0.8175, 0.6983], ["Tb", 0.554, 0.821, 0.8469], ["O", 0.3493, 0.1577, 0.958], ["Si", 0.7134, 0.0585, 0.7834], ["Si", 0.3603, 0.5134, 0.9491], ["O", 0.7794, 0.9752, 0.8663], ["Tb", 0.8214, 0.3115, 0.6832], ["Tb", 0.0317, 0.8458, 0.6812], ["O", 0.1425, 0.4927, 0.8908], ["O", 0.9604, 0.9785, 0.8198], ["Tb", 0.7816, 0.8008, 0.7979], ["O", 0.8088, 0.6697, 0.6553], ["O", 0.413, 0.6562, 0.9674], ["O", 0.2029, 0.0487, 0.7009], ["O", 0.463, 0.9427, 0.6514], ["O", 0.0357, 0.0572, 0.9578], ["O", 0.1907, 0.8808, 0.6505], ["Tb", 0.9478, 0.1463, 0.8392], ["O", 0.4891, 0.1143, 0.7159], ["O", 0.1143, 0.6933, 0.7775], ["Tb", 0.4529, 0.9179, 0.7366], ["O", 0.6118, 0.1228, 0.7951], ["O", 0.7586, 0.6662, 0.7554], ["O", 0.8782, 0.1669, 0.7893], ["O", 0.5029, 0.2715, 0.7798], ["O", 0.7984, 0.5152, 0.853], ["O", 0.6471, 0.2872, 0.6561], ["Tb", 0.1392, 0.1963, 0.6815], ["Tb", 0.0889, 0.594, 0.7344], ["O", 0.0252, 0.5592, 0.8287], ["O", 0.1856, 0.5138, 0.7009], ["O", 0.2002, 0.25, 0.8446], ["O", 0.3496, 0.999, 0.7699], ["O", 0.6833, 0.5404, 0.9147], ["O", 0.9194, 0.7195, 0.8135], ["O", 0.8625, 0.3159, 0.9172], ["O", 0.1997, 0.3864, 0.9594], ["O", 0.6201, 0.6769, 0.8296], ["O", 0.3937, 0.4993, 0.7775], ["Si", 0.194, 0.1798, 0.8763], ["O", 0.2419, 0.3052, 0.7226], ["Tb", 0.3895, 0.083, 0.6736], ["Tb", 0.7064, 0.4406, 0.7528], ["Tb", 0.3677, 0.3319, 0.8101], ["O", 0.8459, 0.2061, 0.9641], ["O", 0.2046, 0.1703, 0.779], ["O", 0.3717, 0.5478, 0.9145], ["Tb", 0.3322, 0.9468, 0.8646], ["Si", 0.3256, 0.8634, 0.9411], ["O", 0.6152, 0.754, 0.8896], ["Si", 0.288, 0.6249, 0.9002], ["O", 0.5285, 0.8463, 0.6962], ["O", 0.8306, 0.2629, 0.8584], ["O", 0.5223, 0.5226, 0.651]]}, "definitions": "The barrier for holes is the channel's valence edge less the insulator's, and that for electrons is the insulator's conduction edge less the channel's. By our own rule, the glass's valence edge passes over one filled level for every 20 anions, which in oxides usually puts it 0.2 to 0.7 eV under the highest, and with nitrogen can put it further. Its conduction edge passes over up to as many empty levels that are spread over fewer than ten atoms.", "run_times": ["r²SCAN and HSE06 on the channel's crystal in our DFT code (4 atoms): 11 s on 16 vCPUs (Intel Xeon).", "melt, quench and vibrations of the glass with PET-MAD, 6 runs (108 atoms): 1,714 to 2,424 s each on 4 vCPUs (AMD EPYC).", "r²SCAN relaxation of the glass in our DFT code, 6 runs (108 atoms): 284 to 584 s each on 16 vCPUs (Intel Xeon).", "levels of the glass in our DFT code, once with HSE06 and twice with dielectric-dependent PBE0, 6 runs (108 atoms): 328 to 396 s each on 16 vCPUs (Intel Xeon).", "melt and quench of the insulator on the channel with PET-MAD, 10 runs (285 atoms): 568 to 1,985 s each on 16 vCPUs (AMD EPYC, Intel Xeon).", "r²SCAN relaxation of the stack in our DFT code, 10 runs (375 atoms): 320 to 768 s each on 16 vCPUs (AMD EPYC, Intel Xeon)."]}